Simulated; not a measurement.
{"formula": "MgMn6Ge6", "space_group": "Immm", "property": "altermagnetism and spin splitting", "method": {"name": "r²SCAN", "program": "dft", "known_error": "Its classing of a given order agreed with a second analysis for all 137 antiferromagnets in our tests, so it is as sure as the calculated order and structure."}, "notes": ["The remaining notes are on the crystal's structure and ground state.", "A non-collinear magnetic order, of which none was calculated, may be lower.", "r²SCAN can give a metal moments that are too large, or that the real one lacks, and can choose the wrong order.", "r²SCAN's large moments on Mn made several metals' volumes over 5% too large in our tests."], "caution": "The crystal's structure or ground state is in some doubt; see the notes after the results.", "values": {"is_altermagnet": false, "largest_spin_moment_within_a_sphere_μB": 3.19, "best_other_order_less_best_altermagnet_meV_per_magnetic_atom": -131}, "measured": ["Measured on MgMn6Ge6 (P6/mmm): ordered moment 2.02 μB (for Mn, 1.4 K, neutron powder diffraction)."], "structure": {"cell": {"a": 5.274, "b": 8.1, "c": 9.108}, "sites": [["Mg", "2a", 0, 0, 0], ["Mn", "4h", 0, 0.247, 0.5], ["Mn", "8k", 0.25, 0.25, 0.25], ["Ge", "4g", 0, 0.3387, 0], ["Ge", "4i", 0, 0, 0.3286], ["Ge", "4j", 0.5, 0, 0.1669]], "relaxed_in": "r²SCAN", "starting_structure": "a calculated one from the Alexandria database"}, "ground_state": {"method": "r²SCAN", "program": "dft", "energy_above_hull_meV_per_atom": 59, "magnetic_order": "antiferromagnetic", "kind_of_order_is_decided_in_this_method": false}, "notes_on_the_results": {"notes": ["In the calculated order, spins are opposed in half of the Mn1–Mn2 pairs at 2.63 Å and in none of the Mn2–Mn2 pairs at 2.64 Å. An element's sites are numbered as they come in the structure. The real crystal's pattern can be another.", "It isn't an altermagnet, since a translation takes one spin's atoms to the other's, which makes the two spins' bands the same at every k-point. Of the orders that were searched, the best altermagnet lies 131 meV per Mn higher. That compares the best order of each sort on the structure and k-points of the search's rougher runs, and so leaves out what each gains by relaxing.", "The remaining notes are on the crystal's structure and ground state.", "The magnetic order is undecided, since the lowest states are too close to rank with confidence.", "In its magnetic order, a distortion shifts atoms by up to 0.03 Å, which is averaged out in the structure that is given."]}}